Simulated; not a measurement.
{"material": "amorphous Sb₄₀Se₃₄Te₂₆", "family": "infrared chalcogenide glasses", "design": {"base": "Se", "second": "Te", "second_percent": 26, "third": "Sb", "third_percent": 40, "fourth": null, "fourth_percent": 0}, "nominal_atomic_percent": {"Sb": 40.0, "Se": 34.0, "Te": 26.0}, "method": "One cell of this glass, which learned potentials quenched from the melt and DFT then relaxed. One cell's values scatter about the glass's. The melts were cooled under a load, which was chosen to bring six trial glasses near their measured densities. So fast a quench leaves more disorder than a real glass has, and the composition may really crystallise or unmix. VASP then calculated the cells in r²SCAN+rVV10 at one k-point, without spin. A cell counts as relaxed if no force is over 0.15 eV/Å. A learned potential proposes how the ions follow a strain or a field, and directions in which it slides are pinned. That can leave one cell's modulus a fifth too high. The moduli are Voigt's averages, an upper bound. Neighbours are counted within 0.4 Å of the sum of their covalent radii but not across four-membered rings, and their means are over the atoms. The mean bond length averages each kind of bond's median. The formation energy is from the elements' crystals and molecules, whose runs had their own cutoff and k-meshes, with no correction. The electrons' responses are plain r²SCAN's. The spectrum is of independent electrons on a finer mesh, with the empty bands raised by HSE06's shift. Tauc's line is fitted where α is 100,000 to 400,000 per cm. The index is at 1550 nm, from that spectrum alone. The index leaves out the defects' absorption, below the Tauc gap or under 0.25 eV in r²SCAN. A nearly gapless cell's index can be a fifth from the others'.", "check_against_measurements": {"summary": "Against measurements on chalcogenide films and glasses, this method's mean error, and its root-mean-square error in a change, were: density 3% low and 4% (32 cases, and 1 with no value); Young's modulus 14% low and 20% (32 cases); index 7% high and 11% (18 cases); dielectric constant κ 4% high and 24% (8 cases, and 2 with no value); Tauc gap 22% low and 29% (27 cases). Over amorphous materials of all sorts, they were 1% high and 2% for 50 bond lengths, and 1% high and 13% for 53 coordination numbers. Between like materials the Tauc gap did no better than predicting no change. There were too few cases to judge dielectric constant κ. No formation energy or thermal conductivity was compared.", "properties": {"density": {"bar": "met", "least_change_taken_as_resolved": "10%"}, "Young's modulus": {"bar": "missed, with an error in a change of 20%, against a bar of 13% and 44% for predicting no change", "least_change_taken_as_resolved": "22%"}, "refractive index": {"bar": "missed, with an error in a change of 11%, against a bar of 3.5% and 22% for predicting no change", "least_change_taken_as_resolved": "13%"}, "mean bond length": {"bar": "missed, with an error in a change of 2.7% among films, against a bar of 2% and 22% for predicting no change", "least_change_taken_as_resolved": "4%"}, "mean coordination number": {"bar": "missed, with an error in a change of 13% (15% among films), against a bar of 10% and 69% for predicting no change", "least_change_taken_as_resolved": "17%"}}, "failed": {"Tauc gap, between like materials": "an error in a change of 29%, against a bar of 9% and 24% for predicting no change"}}, "atoms_in_the_cell": {"Sb": 40, "Se": 34, "Te": 26}, "density_g_per_cm3": 5.43, "youngs_modulus_gpa": 16.176, "mean_coordination": 2.6, "mean_bond_length_angstrom": 2.745, "formation_energy_ev_per_atom": -0.105, "refractive_index": 3.846, "tauc_gap_ev": 1.112, "bulk_modulus_gpa": 14.894, "shear_modulus_gpa": 6.132, "hse06_gap_between_levels_at_gamma_ev": 0.772, "failures": ["It gave no response to a field. The electrons didn't reach self-consistency."], "structure_from_the_learned_potential": {"cubic_cell_side_angstrom": 14.706, "positions_angstrom": {"Sb": [[12.966, 10.015, 3.659], [1.341, 3.934, 13.668], [6.699, 6.653, 3.9], [3.34, 8.054, 0.185], [4.41, 4.691, 1.413], [8.019, 13.023, 5.984], [9.692, 4.519, 0.536], [1.332, 9.878, 6.368], [5.033, 11.885, 0.258], [12.509, 13.643, 5.477], [10.678, 9.003, 10.387], [0.19, 0.224, 11.839], [9.425, 2.222, 11.704], [12.857, 4.515, 12.857], [12.311, 4.402, 4.122], [7.425, 8.333, 9.113], [1.906, 11.36, 12.646], [8.692, 14.091, 14.116], [7.144, 4.582, 9.597], [12.625, 6.974, 7.086], [4.271, 1.268, 6.356], [1.005, 3.469, 5.991], [12.73, 6.856, 1.16], [5.939, 0.543, 9.967], [8.449, 9.631, 13.562], [12.086, 12.374, 0.519], [9.915, 1.983, 5.753], [4.826, 10.84, 6.086], [13.601, 11.41, 9.69], [4.338, 6.794, 11.445], [1.826, 10.921, 2.161], [4.556, 1.038, 14.606], [4.22, 6.77, 7.26], [0.967, 5.1, 9.624], [2.288, 2.141, 2.683], [2.366, 13.428, 8.829], [12.567, 2.473, 9.419], [6.72, 2.446, 3.413], [9.806, 12.788, 11.618], [9.834, 9.367, 5.958]], "Se": [[6.881, 6.528, 7.18], [2.907, 1.518, 8.484], [1.032, 9.398, 0.096], [13.109, 7.081, 13.335], [12.161, 9.482, 1.284], [11.987, 1.732, 4.193], [2.512, 12.855, 0.078], [9.918, 7.399, 7.706], [2.754, 13.767, 11.419], [7.558, 6.714, 11.172], [10.897, 10.118, 12.877], [1.471, 2.728, 11.409], [10.036, 3.251, 9.369], [4.131, 0.259, 2.417], [11.955, 7.487, 4.596], [4.282, 9.676, 2.001], [12.233, 4.399, 6.737], [4.18, 8.415, 5.102], [10.248, 4.81, 12.578], [13.22, 8.793, 10.115], [10.138, 6.965, 1.104], [2.494, 12.0, 5.366], [7.727, 10.561, 7.083], [5.774, 13.894, 13.23], [14.391, 14.395, 9.336], [3.995, 4.29, 13.578], [2.385, 6.221, 1.891], [6.96, 3.119, 11.805], [13.07, 5.142, 10.054], [0.186, 4.542, 3.768], [1.253, 0.995, 4.746], [12.362, 1.546, 11.811], [8.478, 0.581, 3.979], [8.548, 14.653, 10.128]], "Te": [[8.289, 8.87, 3.58], [11.141, 0.308, 0.557], [7.039, 2.266, 0.6], [10.298, 12.371, 4.224], [7.461, 11.238, 11.449], [1.654, 10.545, 9.505], [4.546, 8.841, 9.32], [4.685, 10.128, 12.768], [3.772, 3.951, 5.412], [10.569, 11.472, 9.002], [6.417, 6.65, 1.009], [1.501, 7.02, 11.632], [0.733, 8.661, 3.711], [8.407, 11.66, 0.869], [6.047, 12.378, 4.08], [6.786, 1.992, 7.62], [5.346, 12.836, 8.613], [13.363, 10.997, 6.787], [14.013, 12.783, 2.53], [12.344, 3.643, 0.97], [8.701, 4.485, 3.763], [0.715, 1.488, 0.395], [10.894, 14.656, 7.579], [13.682, 12.256, 12.761], [4.295, 4.574, 9.692], [0.974, 6.58, 7.1]]}}, "structure_relaxed_by_dft": {"cubic_cell_side_angstrom": 14.926, "positions_angstrom": {"Sb": [[13.001, 10.03, 3.863], [1.463, 4.034, 13.765], [6.797, 6.653, 3.791], [3.402, 8.238, 0.323], [4.469, 4.791, 1.47], [8.117, 13.08, 6.353], [9.655, 4.767, 14.559], [1.403, 9.934, 6.377], [5.093, 12.024, 0.503], [12.582, 13.611, 5.571], [10.866, 9.163, 10.584], [0.369, 0.378, 11.953], [9.641, 1.992, 11.625], [13.19, 4.72, 13.085], [12.501, 4.482, 4.042], [7.591, 8.553, 9.38], [1.949, 11.612, 12.992], [8.743, 14.177, 14.465], [7.396, 4.746, 9.846], [12.895, 6.935, 7.309], [4.422, 1.431, 6.33], [0.926, 3.346, 5.841], [12.565, 6.971, 1.22], [5.53, 0.844, 9.86], [8.543, 9.778, 13.732], [12.349, 12.467, 0.419], [10.167, 2.007, 5.851], [4.777, 11.31, 6.327], [13.845, 11.622, 9.814], [4.494, 6.794, 11.761], [1.717, 11.112, 2.222], [4.846, 1.055, 14.855], [4.254, 7.067, 7.69], [1.088, 5.081, 9.501], [2.388, 2.181, 2.55], [2.371, 13.518, 9.046], [12.861, 2.563, 9.482], [6.984, 2.377, 3.522], [9.814, 12.911, 11.657], [9.859, 9.412, 6.123]], "Se": [[6.827, 6.827, 7.424], [3.175, 1.534, 8.609], [1.044, 9.607, 0.145], [13.636, 7.205, 13.827], [12.072, 9.549, 1.507], [12.117, 1.888, 4.118], [2.591, 13.073, 0.172], [9.984, 7.659, 8.09], [2.945, 13.919, 11.567], [7.631, 6.834, 11.463], [10.991, 10.326, 13.066], [1.67, 2.844, 11.494], [10.291, 3.128, 9.359], [4.236, 0.286, 2.377], [11.996, 7.681, 4.904], [4.305, 9.799, 2.182], [12.389, 4.435, 6.64], [3.947, 8.762, 5.635], [10.781, 5.223, 12.233], [13.417, 9.025, 10.238], [10.015, 7.079, 0.717], [2.398, 12.208, 5.507], [7.618, 10.575, 7.148], [5.901, 14.001, 13.584], [14.837, 14.645, 9.442], [4.124, 4.326, 13.842], [2.514, 6.315, 2.074], [7.306, 3.127, 11.91], [13.44, 5.194, 10.024], [0.165, 4.525, 3.66], [1.325, 1.008, 4.599], [12.778, 1.611, 11.863], [8.663, 0.502, 4.24], [8.578, 14.867, 10.359]], "Te": [[8.444, 8.844, 3.653], [11.104, 14.906, 1.039], [7.526, 1.854, 0.724], [10.279, 12.415, 4.423], [7.413, 11.452, 11.709], [1.65, 10.73, 9.597], [4.651, 8.975, 9.784], [4.755, 10.28, 13.243], [3.683, 4.079, 5.53], [10.659, 11.678, 9.214], [6.458, 6.762, 0.925], [1.598, 6.93, 11.563], [0.6, 8.773, 3.761], [8.46, 11.683, 0.924], [6.143, 12.729, 4.326], [6.872, 2.173, 7.663], [5.612, 13.185, 8.743], [13.517, 11.214, 6.922], [14.209, 12.919, 2.475], [12.07, 3.606, 0.576], [8.784, 4.558, 3.677], [0.807, 1.552, 0.264], [11.105, 14.888, 7.625], [14.048, 12.647, 12.95], [4.537, 4.637, 9.958], [0.797, 6.581, 6.943]]}}, "run_times": ["melt and quench on a learned NEP in LAMMPS, and an anneal on PET-MAD-S 1.6, 6 runs (100 atoms): 726 to 992 s each on 4 vCPUs (AMD EPYC, Intel Xeon).", "r²SCAN+rVV10 relaxation in VASP, 5 runs (100 atoms): 873 to 3,159 s each on 16 vCPUs (AMD EPYC, Intel Xeon).", "r²SCAN response to a field in VASP, with no result, 2 runs: 4,052 to 7,042 s each on 16 vCPUs (AMD EPYC, Intel Xeon).", "r²SCAN+rVV10 elastic constants in VASP, 5 runs (100 atoms): 986 to 1,616 s each on 16 vCPUs (AMD EPYC, Intel Xeon).", "HSE06 levels in VASP, 3 runs (100 atoms): 212 to 294 s each on 16 vCPUs (AMD EPYC, Intel Xeon).", "r²SCAN optical spectrum in VASP, 3 runs (100 atoms): 437 to 560 s each on 16 vCPUs (Intel Xeon).", "r²SCAN response to a field in VASP (100 atoms): 3,354 s on 16 vCPUs (Intel Xeon).", "r²SCAN+rVV10 force constants in VASP (100 atoms): 569 s on 16 vCPUs (Intel Xeon)."]}